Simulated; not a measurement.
{"formula": "GaSe", "space_group": "P-6m2", "property": "point defect", "of": {"defect": "F on Se's site", "site": ["Se", "2g", 0, 0, 0.3523]}, "method": {"name": "r²SCAN+rVV10 supercell at one k-point, searched from several starting structures in PBEsol, corrected for its size, and set against HSE06's band edges", "program": "VASP 6.6.1, with our DFT code for the band edges and the permittivity, and pydefect 0.10.1 for the correction", "known_error": "Twenty donors' levels were 0.15 eV from measured ones on average, but the seven deeper than 0.1 eV were 0.4 off and the worst 1.4; formation energies were 0.5 eV off for Schottky and Frenkel pairs, nearly all in halides, and a like calculation of neutral oxygen vacancies was 0.8 eV off."}, "notes": ["F₂ is taken as no richer than at 1000 K and 1 bar, and all else is at 0 K.", "The remaining notes are on the crystal's structure and ground state.", "The gap in r²SCAN+rVV10 is typically 20 to 30% too narrow, by our tests."], "caution": "Some of these results are doubtful; see the notes after them.", "values": {"host_band_gap_eV": 1.84, "stable_charges": [1, 0, -1], "transition_levels": [{"charges": "+1/0", "above_valence_band_eV": 0.71, "below_conduction_band_eV": 1.13}, {"charges": "0/-1", "above_valence_band_eV": 0.81, "below_conduction_band_eV": 1.03}], "formation_energy_with_fermi_level_at_valence_band_top_eV": {"+1": 1.06, "0": 1.77, "-1": 2.58}, "formation_energy_with_fermi_level_in_mid_gap_eV": 1.66, "growth_for_these_energies": {"favours_the_defect": "most", "chemical_potentials_from_elements_at_0_K_eV": {"F": -3.93, "Se": -1.35}, "in_equilibrium_with": ["elemental Ga", "solid GaF₃ from the Materials Project"]}, "unpaired_electrons": {"+1": 0, "0": 1, "-1": 0}, "capture_of_a_carrier": {"charge_before": 0, "captures": "electron", "zero_phonon_line_eV": 1.03, "relaxation_energy_eV": 0.77, "mean_phonon_energy_meV": 12, "huang_rhys_factor": 62.9, "classical_barrier_to_nonradiative_capture_eV": 0.02, "emission_peak_if_radiative_eV": null, "emission_width_at_300_K_eV": null}}, "structure": {"cell": {"a": 3.755, "c": 16.06}, "sites": [["Ga", "2g", 0, 0, 0.0757], ["Ga", "2h", "1/3", "2/3", 0.4243], ["Se", "2g", 0, 0, 0.3523], ["Se", "2i", "2/3", "1/3", 0.1478]], "relaxed_in": "r²SCAN+rVV10", "starting_structure": "a measured one from the Crystallography Open Database"}, "ground_state": {"method": "r²SCAN+rVV10", "program": "our DFT code", "energy_above_hull_meV_per_atom": 0, "magnetic_order": "none"}, "notes_on_the_results": {"notes": ["Charges from +1 to −1 were calculated, in a supercell of 56 atoms whose images lie 9.9 Å apart. There, at one mean-value k-point, away from Γ, VASP relaxed nine defect structures with PBEsol, and then, with r²SCAN+rVV10, the best at each charge that the defect held. A relaxation stops, often at its first step in the second functional, once it is predicted to gain under 4 meV more in the first or 8 meV in the second, and that gain is counted. One that runs out of steps may have up to 50 meV left. The size correction (after Kumagai and Oba) uses a static permittivity taken as 6.1 to 10.4 by axis. In our DFT code's perturbation theory with r²SCAN a polar vibration is too near zero in frequency to fix the permittivity, and that vibration is taken as real and very soft. Of two sites it is on the one that is lowest at a charge of +1, by 0.00 eV in PBEsol. Its other charges were started only there, and on another site its levels may differ.", "Aligned by the mean electrostatic potential, HSE06's valence-band top lies 0.18 eV below r²SCAN+rVV10's, and its conduction-band bottom 0.26 eV above r²SCAN+rVV10's, whose gap is 1.40 eV with the supercell's settings. Unless it is said below, a deep level stays put while those edges move, so its depth changes by that edge's shift.", "At a charge of +1, it has 3 Ga at 2.19 to 2.21 Å, where Se had 3 Ga at 2.46 Å, and lies 0.7 Å off the site. At a charge of 0, with one unpaired electron and 40% of the atoms' spin on one Ga, it has 2 Ga at 1.99 to 2.04 Å, where Se had 3 Ga at 2.46 Å (of which 1 Ga is now 2.75 Å away), and lies 0.8 Å off the site. At a charge of −1, it has 2 Ga at 1.90 to 2.16 Å, where Se had 3 Ga at 2.46 Å (of which 1 Ga is now 2.89 Å away), and lies 0.9 Å off the site.", "At a charge of 0 the defect can capture an electron from the conduction-band bottom, which frees 1.03 eV. The atoms then move, by 7.6 amu^½ Å in mass-weighted distance, and give 0.77 eV to phonons, so the emission peaks at 0.26 eV. Of that relaxation, 0.04 eV is the correction for the cell's size, mostly for the ions' polarisation beyond it. The motion and its forces are only those within the cell. By the forces that set off that motion, the phonons' mean energy is 12 meV, and so the Huang–Rhys factor is 63. That makes the band 0.23 eV wide at half its height in the cold, and 0.48 eV at 300 K. The two states' parabolas cross 0.02 eV up, which is the classical barrier to capture without light. Any error in HSE06's gap passes into these energies. Stiff modes rule the phonons' mean energy, so the Huang–Rhys factor is a lower bound. By these energies so much of what the capture frees goes to phonons that it would hardly give light, so its peak and width are only for information. In our tests in GaN, this method's emission peaks were 0.15 to 0.9 eV too low.", "The charge 0 is stable by only 0.05 eV, which is within this method's error, so it may not be stable at all. Only the nearest neighbours are listed, so longer bonds may be left out."]}, "run_times": {"this_property": ["Our DFT code, r²SCAN single point, 2 runs (8 atoms): 8 s (72 k-points) and 13 s (300 k-points) on 4 vCPUs (AMD EPYC).", "Our DFT code, r²SCAN single point with band energies, 3 runs (8 atoms): from 9 s (128 k-points, bands at 4 k-points) to 17 s (72 k-points, bands at 56 k-points) on 4 vCPUs (AMD EPYC), summing to 36 s.", "Our DFT code, HSE06 single point with band energies (8 atoms, 98 k-points, bands at 3 k-points): 63 s on 16 vCPUs (AMD EPYC).", "Our DFT code, r²SCAN DFPT Γ-point phonons, permittivity and Born charges with their ground state (8 atoms, 128 k-points, 432-point k-mesh for the density and further k-points of its own for the field's response): 59 s on 16 vCPUs (AMD EPYC).", "pydefect, finite-size charge corrections, 10 runs: 2 to 3 s each on 4 vCPUs (Intel Xeon), summing to 21 s.", "Its runs, timed or not, include those on the perfect crystal, and any on an element, but not those behind its hull of competing phases."]}}